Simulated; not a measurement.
{"formula": "RbNdTa2O7", "space_group": "P4/mmm", "property": "surface energy and band edges", "of": {"face": "(1 0 1)", "termination": "half a plane of RbO, with O at 0.59 Å beneath it as cut"}, "method": {"name": "r²SCAN on a slab", "program": "our DFT code"}, "notes": ["The cut leaves half of one plane on each side, and a face that ends in a whole plane can have very different values.", "The cut breaks 8.7 Nd–O (2.65 to 2.73 Å), 8.7 Rb–O (3.14 Å) and 6.6 Ta–O (1.98 to 2.25 Å) bonds per nm², for the two new faces together.", "The slab is bare and stoichiometric. A learned potential (PET-OMat) chose its cut and starting positions, from which r²SCAN relaxed it, with its middle held.", "The values leave out spin–orbit coupling.", "The remaining notes are on the crystal's structure and ground state.", "Nd is calculated as trivalent, with its 4f electrons held in the core, so their moment and levels are left out. Its PAW file is pslibrary's, regenerated with an added f projector that was set by agreement with VASP.", "The gap in r²SCAN is usually too narrow, but the 4f levels that are left out, above all Pr's and Tb's, can really lie inside a wide gap, and make the real one narrower still.", "The ground state's values with spin–orbit coupling are our DFT code's without it, plus the changes that VASP finds in r²SCAN, since our DFT code can't add it with our PAW files that hold 4f electrons in the core."], "caution": "Some of these results are doubtful; see the notes after them.", "values": {"surface_energy_J_per_m2": null, "ionisation_energy_eV": null, "electron_affinity_eV": null}, "structure": {"cell": {"a": 3.864, "c": 11.187}, "sites": [["Rb", "1a", 0, 0, 0], ["Nd", "1b", 0, 0, 0.5], ["Ta", "2h", 0.5, 0.5, 0.2985], ["O", "1d", 0.5, 0.5, 0.5], ["O", "2h", 0.5, 0.5, 0.1388], ["O", "4i", 0, 0.5, 0.3381]], "relaxed_in": "r²SCAN", "starting_structure": "a calculated one from the Open Quantum Materials Database", "slab": {"atoms": 110, "thickness_A": 18.3, "surface_cell": {"a": 7.73, "b": 11.83, "gamma": 90.0}}}, "ground_state": {"method": "r²SCAN", "program": "our DFT code", "energy_above_hull_meV_per_atom": 42, "magnetic_order_without_4f_moments": "none"}, "notes_on_the_results": {"notes": ["More than 3.5 Å below the face, neighbouring atoms move 0.6 Å against each other as the slab relaxes, so it may no longer be a piece of this crystal. So its figures are unreliable, and none is given as a value."], "on_the_method": {"known_error": "None applies, since it gives no value."}}, "run_times": {"this_property": ["The learned potential PET-OMat, first guess at the structure, which DFT may not use (11 atoms): 11 s on 4 vCPUs (AMD EPYC).", "The learned potential PET-OMat, screening and relaxations of candidate slabs, 4 runs (at most 128 atoms): from 73 s (1 face) to 8.1 min (12 faces) on 16 vCPUs (AMD EPYC), summing to 19 min.", "Our DFT code, r²SCAN single point, 13 runs: from 18 s (88 atoms, 2 k-points, cell with vacuum) to 1.8 min (55 atoms, 70 k-points, cell with vacuum) on 16 vCPUs (AMD EPYC), summing to 8.7 min.", "Our DFT code, r²SCAN single point, 7 runs: from 10 s (11 atoms, 84 k-points) to 43 s (33 atoms, 12 k-points, cell with vacuum) on 4 vCPUs (AMD EPYC), summing to 2.2 min.", "Our DFT code, r²SCAN relaxation in a fixed cell, 8 runs (cell with vacuum): from 30 s (33 atoms, 10 k-points, 8 steps) to 2.5 min (132 atoms, 6 k-points, 9 steps) on 16 vCPUs, summing to 11 min.", "Our DFT code, r²SCAN single point with band energies, 4 runs (cell with vacuum): from 57 s (55 atoms, 12 k-points, bands at 21 k-points) to 2.2 min (110 atoms, 6 k-points, bands at 14 k-points) on 16 vCPUs (AMD EPYC), summing to 6.3 min.", "Our DFT code, r²SCAN single point with band energies (11 atoms, 50 k-points, bands at 1 k-point): 7 s on 4 vCPUs (AMD EPYC).", "Our DFT code, HSE06 single point with band energies (11 atoms, 50 k-points, bands at 3 k-points): 57 s on 16 vCPUs (AMD EPYC).", "Our DFT code, HSE06 single point (33 atoms, 8 k-points, cell with vacuum): 7.8 min on 16 vCPUs (AMD EPYC).", "Our DFT code, HSE06 single point (88 atoms, 2 k-points, cell with vacuum): 49 min on 32 vCPUs (AMD EPYC).", "Together these used 41 vCPU-hours.", "These runs were for 5 cuts of its faces together."]}}